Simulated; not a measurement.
{"formula": "ZnZrN2", "space_group": "P3m1", "property": "band gap under pressure", "method": {"name": "r²SCAN, from cells of slightly less and more volume with the shape and atoms relaxed, at 0 K", "program": "dft", "known_error": "In our tests of r²SCAN on nine mostly stiff crystals without moments, the gap's dE/d ln V was on average 1.0 eV from the measured one and its dE/dP 7 meV per GPa, though a soft crystal's error per GPa can be many times that."}, "notes": ["The remaining notes are on the crystal's structure and ground state.", "The gap in r²SCAN is typically 20 to 30% too narrow, by our tests."], "caution": "Some of these results are doubtful; see the notes after them.", "values": {"gap_slope_with_pressure_meV_per_GPa": 1.2, "gap_slope_with_log_volume_eV": -0.24, "least_direct_gap_slope_with_log_volume_eV": null, "hydrostatic_bulk_modulus_GPa": 193}, "structure": {"cell": {"a": 3.279, "c": 5.275}, "sites": [["Zn", "1a", 0, 0, 0], ["Zr", "1b", "1/3", "2/3", 0.448], ["N", "1a", 0, 0, 0.6332], ["N", "1c", "2/3", "1/3", 0.1899]], "relaxed_in": "r²SCAN", "starting_structure": "a calculated one from the Materials Project"}, "ground_state": {"method": "r²SCAN", "program": "dft", "energy_above_hull_meV_per_atom": 0, "band_gap_eV": 2.48, "magnetic_order": "none"}, "notes_on_the_results": {"notes": ["With 2% less and more volume (steps of 0.02 in ln V), and the shape and atoms relaxed, the pressure changes by +4.02 and −3.70 GPa, which is a bulk modulus of 193 GPa. Each 1% of volume changes a by 0.32% and c by 0.36%.", "The r²SCAN gap changes by +2 meV when squeezed and by −8 meV when stretched, so dE/d ln V is −0.24 eV and dE/dP is 1.2 meV per GPa. The two sides differ, so that slope is rough.", "The least direct gap changes by −7 meV when squeezed and by −48 meV when stretched. Those make no single slope. The squeezed side alone gives a dE/d ln V of 0.36 eV and the stretched side −2.41, and neither counts as a result.", "A slope of under 1 eV in the volume is within the method's error, so even its sign is unsure."]}, "run_times": {"this_property": ["r²SCAN relaxation in a fixed cell, 5 runs (4 atoms, 847 k-points): from 5 s (1 step) to 32 s (5 steps) on 4 vCPUs, summing to 66 s.", "r²SCAN single point with band energies, 3 runs (4 atoms, 240 k-points, bands at 71 k-points): 3 to 7 s each on 4 vCPUs (AMD EPYC), summing to 15 s.", "Together these used 5.4 vCPU-minutes."]}}